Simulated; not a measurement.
{"formula": "La4Bi2SbTe", "space_group": "P2/m", "property": "relaxed structure and formation energy", "method": {"name": "r²SCAN+rVV10", "program": "dft"}, "notes": ["A learned potential took the relaxation's first steps, and DFT finished it. No distortion of lower symmetry was looked for, except any that an order of spins or orbitals brings, so the crystal may be unstable against one.", "The values with spin–orbit coupling rest on a further run, with no atom moved. All the others leave it out.", "The hull is built from a list of measured and predicted phases of these elements, in the same method. Most of those were relaxed by a learned potential and then loosely by DFT, which in a few left the potential's cell as it was.", "Without spin–orbit coupling, which lowers free atoms of Tl, Pb, Bi and Po, the cohesive energy is too high.", "The states at the Fermi level are averaged over about 0.1 eV.", "A label such as La1 counts that element's sites, in the structure's order.", "Our list of phases has no other structure of this formula, so none was compared."], "structure": {"cell": {"a": 8.028, "b": 4.642, "c": 8.036, "beta": 109.47}, "sites": [["La", "2m", 0.2522, 0, 0.7542], ["La", "2n", 0.2493, 0.5, 0.2459], ["Bi", "1a", 0, 0, 0], ["Bi", "1f", 0, 0.5, 0.5], ["Sb", "1e", 0.5, 0.5, 0], ["Te", "1g", 0.5, 0, 0.5]], "relaxed_in": "r²SCAN+rVV10", "before_relaxation": {"source": "a calculated one from the Alexandria database", "space_group": "P2/m", "cell": {"a": 8.054, "b": 4.663, "c": 8.063, "beta": 109.54}, "sites": [["La", "2m", 0.2532, 0, 0.7542], ["La", "2n", 0.2504, 0.5, 0.2463], ["Bi", "1a", 0, 0, 0], ["Bi", "1f", 0, 0.5, 0.5], ["Sb", "1e", 0.5, 0.5, 0], ["Te", "1g", 0.5, 0, 0.5]]}}, "values": {"formation_energy_eV_per_atom": -1.521, "energy_above_hull_meV_per_atom": 4, "cohesive_energy_eV_per_atom": 4.93, "band_gap_eV": 0.0, "states_at_fermi_level_per_eV_per_atom": 0.3, "unenhanced_sommerfeld_coefficient_mJ_per_K2_per_mol_of_atoms": 0.71, "density_g_per_cm3": 7.19, "volume_Å3_per_atom": 35.29, "magnetic_order": "none", "formation_energy_with_spin_orbit_eV_per_atom": -1.514, "band_gap_with_spin_orbit_eV": 0.0, "states_at_fermi_level_with_spin_orbit_per_eV_per_atom": 0.31, "dimensions_of_bonding": 3, "is_polar": false, "nearest_neighbours_Å": {"La–Sb": 3.26, "La–Bi": 3.27, "La–Te": 3.29}, "neighbours": {"La1": "2 Sb at 3.26 Å, 3 Bi (1 at 3.27 and 2 at 3.30 Å) and 1 Te at 3.29 Å", "La2": "1 Sb at 3.26 Å, 3 Bi (2 at 3.27 and 1 at 3.30 Å) and 2 Te at 3.30 Å", "Bi1": "6 La at 3.27 Å [octahedron]", "Bi2": "6 La at 3.30 Å [octahedron]", "Sb": "6 La at 3.26 Å [octahedron]", "Te": "6 La (2 at 3.29 and 4 at 3.30 Å) [TeLa₆ octahedron]"}, "lowest_mixture_of_other_formulas": [{"formula": "La6Bi5Te", "space_group": "C2/m", "share_of_atoms": 0.375, "formation_energy_eV_per_atom": -1.417, "structure_is_from": "Alexandria"}, {"formula": "La3Sb2Te", "space_group": "Immm", "share_of_atoms": 0.375, "formation_energy_eV_per_atom": -1.672, "structure_is_from": "Alexandria"}, {"formula": "La4Bi3Te", "space_group": "I4/mmm", "share_of_atoms": 0.25, "formation_energy_eV_per_atom": -1.465, "structure_is_from": "Alexandria"}], "energy_above_that_mixture_meV_per_atom": 4}, "notes_on_the_results": {"notes": ["The formation energy is relative to double hcp La, rhombohedral Bi, rhombohedral Sb and trigonal Te.", "No lower state came from starting with parallel spins."], "on_the_method": {"known_error": "On compounds with a large volume per atom in our tests, it missed measured formation enthalpies by 0.06 eV per atom and volumes by 1.7% on average. Its competing phases and elements may have used any of our builds. Put on one zero, their energies agreed within 0.13 meV per atom in nine of ten, but about one magnetic run in fifty ended in another state."}}, "run_times": {"relaxation_and_ground_state": ["The learned potential PET-MAD, first guess at the structure, which DFT may not use (8 atoms): 16 s on 4 vCPUs (AMD EPYC).", "r²SCAN+rVV10 single point, 2 runs (8 atoms): 12 s (120 k-points, light settings) and 26 s (32 k-points, spin-polarised) on 4 vCPUs (AMD EPYC).", "r²SCAN+rVV10 single point, 2 runs (8 atoms, 120 k-points, spin-polarised, light settings): 8 to 9 s each on 16 vCPUs (AMD EPYC).", "r²SCAN+rVV10 relaxation, 2 runs (8 atoms): 14 s (128 k-points, 6 steps) and 21 s (324 k-points, 4 steps) on 16 vCPUs (AMD EPYC).", "r²SCAN+rVV10 single point with band energies (8 atoms, 144 k-points, bands at 236 k-points): 18 s on 16 vCPUs (AMD EPYC).", "r²SCAN+rVV10 single point with density of states (8 atoms, 80 k-points, 640-point k-mesh for the density of states): 12 s on 16 vCPUs (AMD EPYC).", "r²SCAN+rVV10+SOC single point with density of states (8 atoms, 80 k-points, 640-point k-mesh for the density of states): 51 s on 16 vCPUs (AMD EPYC).", "Together these used 39 vCPU-minutes."]}}